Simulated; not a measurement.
{"formula": "HfCoRhZn", "space_group": "F-43m", "property": "magnetic ground state among collinear orders", "method": {"name": "r²SCAN", "program": "dft", "known_error": "On metals of V to Ni other than oxides and halides in our tests, it told rightly whether a magnet has a net moment or is an antiferromagnet in 82 of 96, made strong magnets' net moments 14% too large on average, and gave moments to 13 of 22 that have no magnetic order. Its competing phases and elements may have used any of our builds. Put on one zero, their energies agreed within 0.13 meV per atom in nine of ten, but about one magnetic run in fifty ended in another state."}, "notes": ["The moments are spins alone, and a site's is that within a sphere whose radius is about 0.4 of its atom's shortest bond.", "The values with spin–orbit coupling rest on a further run, with no atom moved and the spins started along c. All the others leave it out.", "r²SCAN puts the magnetic metals Cr, Fe and Co too low in energy beside many of their compounds, so one that has been made can seem unstable, most of all where that element is among its competing phases.", "Plain r²SCAN's moments in the antiferromagnetic metals that we tested were about right where the measured ones are large, but 1 to 2 μB too high where those are about 2 μB or less. Plain r²SCAN also gives moments, small or large, to many metals that have no magnetic order."], "caution": "Some of these results are doubtful; see the notes after them.", "values": {"magnetic_order": "antiferromagnetic", "kind_of_order_is_decided_in_this_method": true, "net_moment_μB_per_formula_unit": 0.0, "site_moments_μB": {"Co": [1.04, -1.04]}, "with_spin_orbit": {"sizes_of_spin_moments_μB": {"Co": 1.07}}, "without_it_on_the_same_k_points": {"sizes_of_spin_moments_μB": {"Co": 1.08}}, "list_of_orders": [{"order": "the ground state's order (spins opposed in 2/3 of the Co–Co pairs at 4.32 Å and 1/3 at 6.11 Å)", "energy_meV_per_magnetic_atom": -35}, {"order": "spins opposed in 2/3 of the Co–Co pairs at 4.32 Å and none at 6.11 Å", "energy_meV_per_magnetic_atom": -30}, {"order": "spins opposed in half of the Co–Co pairs at 4.32 Å and all at 6.11 Å (0.7 μB on Co)", "energy_meV_per_magnetic_atom": -7.6}, {"order": "parallel spins on Co (0.5 μB on Co)", "energy_meV_per_magnetic_atom": 0}]}, "structure": {"cell": {"a": 6.13}, "sites": [["Hf", "4a", 0, 0, 0], ["Co", "4c", 0.25, 0.25, 0.25], ["Rh", "4d", 0.75, 0.75, 0.75], ["Zn", "4b", 0.5, 0.5, 0.5]], "relaxed_in": "r²SCAN", "starting_structure": "a calculated one from the Open Quantum Materials Database"}, "ground_state": {"method": "r²SCAN", "program": "dft", "energy_above_hull_meV_per_atom": 40}, "notes_on_the_results": {"notes": ["By their coarse meshes of k-points, the list's energies can be several meV off.", "Spins are opposed in 2/3 of the Co–Co pairs at 4.33 Å and in 1/3 at 6.13 Å.", "This is the lowest state found from six collinear starts. The list's distances and energies, per Co, are from rougher runs with fewer k-points, on the structure relaxed from parallel spins. With the two compared states relaxed and with the full k-points, this state lies 38 meV per Co below the state whose large Co spins are parallel. The list leaves out the state without moments, which lies at 0.0.", "In its magnetic order, a distortion strains the crystal by up to 0.8%, which is averaged out in the structure that is given."]}}